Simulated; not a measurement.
{"formula": "Hf2TiRh3", "space_group": "P-3m1", "property": "Bader charges", "method": {"name": "r²SCAN, with Bader's analysis of the density", "program": "our DFT code", "known_error": "In our tests on over 100 crystals, our DFT code's and VASP's mean charges of an element differed by 0.01 e in the median, and by about 0.3 e at most, in perchlorates, where our DFT code's match a calculation with all the electrons."}, "notes": ["A Bader charge is not an oxidation state: in a salt it's usually smaller, and in an alloy it also counts how the atoms share the space.", "Our own script averages the atoms' charges, and gives any maximum of the density on a bond between two like atoms of a non-metal or metalloid to those atoms.", "Electrons between the atoms, as in an electride, count as an atom's unless the density has a maximum there.", "The values leave out spin–orbit coupling."], "caution": "The crystal's structure or ground state is in some doubt; see the notes after the results.", "structure": {"cell": {"a": 4.528, "c": 5.557}, "sites": [["Hf", "2d", "1/3", "2/3", 0.3257], ["Ti", "1a", 0, 0, 0], ["Rh", "1b", 0, 0, 0.5], ["Rh", "2d", "1/3", "2/3", 0.8357]], "relaxed_in": "r²SCAN", "starting_structure": "a calculated one from the Alexandria database"}, "values": {"mean_charges_e": {"Hf": 1.62, "Ti": 1.43, "Rh": -1.56}, "mean_basin_volumes_Å3": {"Hf": 13.0, "Ti": 10.2, "Rh": 20.8}}, "ground_state": {"method": "r²SCAN", "program": "our DFT code", "energy_above_hull_meV_per_atom": 92, "magnetic_order": "none"}, "notes_on_the_results": {"notes": ["The remaining notes are on the crystal's structure and ground state.", "The crystal lies 92 meV per atom above another structure of this formula, one built by analogy with a form of Zr₂TiRh₃, in space group Immm."]}, "run_times": {"this_property": ["Our DFT code, r²SCAN single point with Bader charges (6 atoms, 972 k-points): 18 s on 4 vCPUs (Intel Xeon)."]}}